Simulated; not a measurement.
{"series": "A free film of polar orthorhombic (Pca2₁) HfO2 with (011) faces, at its crystal's own lattice, bare", "what_changes": "the thickness", "about": "These values are gathered from the members' own records, and the series may have further members that aren't given here. A pair of members is compared in the methods that have both. The methods disagree on it if two put it in opposite orders, each by more than any stated margin, and it's otherwise too close to tell if one is within that margin. Signs are counted likewise. A percentage is null where the mean size is within the margin. Agreement between methods doesn't show that they're right.", "quantities": [{"quantity": "the film's energy over the compound's usual crystal, in meV per cation", "methods_and_checks": ["Single points, in VASP unless another code is named, on r²SCAN+rVV10 structures that the learned potential PET-MAD searched, at 0 K with static nuclei. One-shot HSE06 is HSE06's energy and levels on r²SCAN+rVV10's orbitals, without self-consistency. r²SCAN+rVV10's bare surface energies, as means over Wulff shapes, against 17 measured on oxides, nearly all by calorimetry on powders: 28% off on average (our mark is 25%), and 7 are too large in size; the changes between them are 79% off (mark 50%), and 37 of 49 go the right way. This missed our marks. The measurements disagree too: monoclinic ZrO2 has 3.45 J/m² by its heat of solution (Radha et al., 2009), and 1.93 by that of adsorbing water (Drazin and Castro, 2015). r²SCAN+rVV10's shifts of the outer atoms, against 18 from diffraction on TiO2, Al2O3, MgO and ZnO: 64% off on average (our mark is 40%), and 12 are too large in size; 16 of 18 have the right sign. This missed our marks. A search with twice the effort, from another seed, found a lower form, by over 0.02 J/m², in 0 of 40 bare films that keep their phase. The largest gain was 0.00 J/m², or 0% of their mean surface energy. The records give the forms so found, but a film with no such start may have missed as much."], "members": [{"member": "3 layers", "note": "It has left its phase, as it was cut.", "r²SCAN+rVV10": 1459.2, "r²SCAN": 1278.2, "PBEsol": 1194.9, "LDA": 1394.7, "one-shot HSE06": 1161.6, "HSE06": 1157.5}, {"member": "4 layers", "note": "A film that we count as having left this phase is 0.54 J/m² lower in r²SCAN+rVV10. Its faces have over 11 μC/cm² of uncancelled charge. Any faces with which it leaves its phase are passed over, so its faces needn't be those that it has at other thicknesses.", "r²SCAN+rVV10": 1276.4, "r²SCAN": 1145.3, "PBEsol": 1072.3, "LDA": 1206.2, "one-shot HSE06": 1067.7, "HSE06": 1064.7}, {"member": "5 layers", "note": "A film that we count as having left this phase is 0.07 J/m² lower in r²SCAN+rVV10. Its faces have over 11 μC/cm² of uncancelled charge.", "r²SCAN+rVV10": 1039.5, "r²SCAN": 938.2, "PBEsol": 878.5, "LDA": 974.0, "one-shot HSE06": 881.4, "HSE06": 878.9}, {"member": "6 layers", "note": "A film that we count as having left this phase is 0.52 J/m² lower in r²SCAN+rVV10. Its faces have over 11 μC/cm² of uncancelled charge. Any faces with which it leaves its phase are passed over, so its faces needn't be those that it has at other thicknesses.", "r²SCAN+rVV10": 905.5, "r²SCAN": 819.5, "PBEsol": 770.6, "LDA": 856.2, "one-shot HSE06": 768.1, "HSE06": 766.0}, {"member": "7 layers", "note": "A film that we count as having left this phase is 0.13 J/m² lower in r²SCAN+rVV10. Its faces have over 11 μC/cm² of uncancelled charge. Any faces with which it leaves its phase are passed over, so its faces needn't be those that it has at other thicknesses.", "r²SCAN+rVV10": 764.1, "r²SCAN": 694.1, "PBEsol": 650.8, "LDA": 715.2, "one-shot HSE06": 653.5, "HSE06": 651.6}, {"member": "8 layers", "note": "A film that we count as having left this phase is 0.36 J/m² lower in r²SCAN+rVV10. Its faces have over 11 μC/cm² of uncancelled charge. Any faces with which it leaves its phase are passed over, so its faces needn't be those that it has at other thicknesses.", "r²SCAN+rVV10": 669.5, "r²SCAN": 608.7, "PBEsol": 568.0, "LDA": 622.2, "one-shot HSE06": 573.3, "HSE06": 571.7}, {"member": "10 layers", "note": "A film that we count as having left this phase is 0.37 J/m² lower in r²SCAN+rVV10. Its faces have over 11 μC/cm² of uncancelled charge. Any faces with which it leaves its phase are passed over, so its faces needn't be those that it has at other thicknesses.", "r²SCAN+rVV10": 567.2, "r²SCAN": 521.4, "PBEsol": 490.4, "LDA": 532.3, "one-shot HSE06": 493.9}, {"member": "12 layers", "note": "A film that we count as having left this phase is 0.36 J/m² lower in r²SCAN+rVV10. Its faces have over 11 μC/cm² of uncancelled charge. Any faces with which it leaves its phase are passed over, so its faces needn't be those that it has at other thicknesses.", "r²SCAN+rVV10": 492.6, "r²SCAN": 456.5, "PBEsol": 430.3, "LDA": 463.3, "one-shot HSE06": 433.8}, {"member": "16 layers", "note": "A film that we count as having left this phase is 0.33 J/m² lower in r²SCAN+rVV10. Its faces have over 11 μC/cm² of uncancelled charge. The gap of the film is only 0.06 eV in r²SCAN+rVV10, so electrons may have moved between its faces or into empty states. Its k-mesh is then too coarse, so its energies and the vacuum's step are unsure, and no band edge is given. A triplet of the film was tried, and didn't converge. Any faces with which it leaves its phase are passed over, so its faces needn't be those that it has at other thicknesses.", "r²SCAN+rVV10": 398.6, "r²SCAN": 375.3, "PBEsol": 354.4, "LDA": 375.9}], "agreement": {"margin": 3.0, "all methods": {"on_each_member's_sign": {"agree": 9, "disagree": 0}, "on_each_pair's_order": {"agree": 36, "disagree": 0}}, "r²SCAN against r²SCAN+rVV10": {"on_each_member's_sign": {"agree": 9, "disagree": 0}, "on_each_pair's_order": {"agree": 36, "disagree": 0}, "mean_difference": -81.7, "mean_absolute_difference_as_percent_of_the_mean_size": 9.7, "mean_absolute_difference_in_changes_between_members_as_percent_of_their_mean_size": 13.5}, "PBEsol against r²SCAN+rVV10": {"on_each_member's_sign": {"agree": 9, "disagree": 0}, "on_each_pair's_order": {"agree": 36, "disagree": 0}, "mean_difference": -129.0, "mean_absolute_difference_as_percent_of_the_mean_size": 15.4, "mean_absolute_difference_in_changes_between_members_as_percent_of_their_mean_size": 19.4}, "LDA against r²SCAN+rVV10": {"on_each_member's_sign": {"agree": 9, "disagree": 0}, "on_each_pair's_order": {"agree": 36, "disagree": 0}, "mean_difference": -48.1, "mean_absolute_difference_as_percent_of_the_mean_size": 5.7, "mean_absolute_difference_in_changes_between_members_as_percent_of_their_mean_size": 4.6}, "one-shot HSE06 against r²SCAN+rVV10": {"on_each_member's_sign": {"agree": 8, "disagree": 0}, "on_each_pair's_order": {"agree": 28, "disagree": 0}, "mean_difference": -143.0, "mean_absolute_difference_as_percent_of_the_mean_size": 15.9, "mean_absolute_difference_in_changes_between_members_as_percent_of_their_mean_size": 22.1}, "HSE06 against r²SCAN+rVV10": {"on_each_member's_sign": {"agree": 6, "disagree": 0}, "on_each_pair's_order": {"agree": 15, "disagree": 0}, "mean_difference": -171.0, "mean_absolute_difference_as_percent_of_the_mean_size": 16.7, "mean_absolute_difference_in_changes_between_members_as_percent_of_their_mean_size": 23.8}}}, {"quantity": "the film's gap, in eV", "methods_and_checks": ["Single points, in VASP unless another code is named, on r²SCAN+rVV10 structures that the learned potential PET-MAD searched, at 0 K with static nuclei. One-shot HSE06 is HSE06's energy and levels on r²SCAN+rVV10's orbitals, without self-consistency. The crystals' ionisation energies in HSE06, one-shot or self-consistent, against 9 from photoemission on oxides and GaN: 7% off on average (our mark is 10%), and 3 are too large in size; the changes between them are 71% off (mark 50%), and 24 of 27 go the right way. This missed our marks. A search with twice the effort, from another seed, found a lower form, by over 0.02 J/m², in 0 of 40 bare films that keep their phase. The largest gain was 0.00 J/m², or 0% of their mean surface energy. The records give the forms so found, but a film with no such start may have missed as much. One-shot gaps are wider than self-consistent ones by 10% in TiO2, 32% in CeO2, and within 5% of them in our other compounds that had both."], "members": [{"member": "3 layers", "note": "It has left its phase, as it was cut.", "r²SCAN+rVV10": 4.39, "one-shot HSE06": 5.44, "HSE06": 5.28}, {"member": "4 layers", "note": "A film that we count as having left this phase is 0.54 J/m² lower in r²SCAN+rVV10. Its faces have over 11 μC/cm² of uncancelled charge. Any faces with which it leaves its phase are passed over, so its faces needn't be those that it has at other thicknesses.", "r²SCAN+rVV10": 4.03, "one-shot HSE06": 5.01, "HSE06": 4.85}, {"member": "5 layers", "note": "A film that we count as having left this phase is 0.07 J/m² lower in r²SCAN+rVV10. Its faces have over 11 μC/cm² of uncancelled charge.", "r²SCAN+rVV10": 2.94, "one-shot HSE06": 3.95, "HSE06": 3.74}, {"member": "6 layers", "note": "A film that we count as having left this phase is 0.52 J/m² lower in r²SCAN+rVV10. Its faces have over 11 μC/cm² of uncancelled charge. Any faces with which it leaves its phase are passed over, so its faces needn't be those that it has at other thicknesses.", "r²SCAN+rVV10": 3.37, "one-shot HSE06": 4.34, "HSE06": 4.14}, {"member": "7 layers", "note": "A film that we count as having left this phase is 0.13 J/m² lower in r²SCAN+rVV10. Its faces have over 11 μC/cm² of uncancelled charge. Any faces with which it leaves its phase are passed over, so its faces needn't be those that it has at other thicknesses.", "r²SCAN+rVV10": 2.5, "one-shot HSE06": 3.52, "HSE06": 3.27}, {"member": "8 layers", "note": "A film that we count as having left this phase is 0.36 J/m² lower in r²SCAN+rVV10. Its faces have over 11 μC/cm² of uncancelled charge. Any faces with which it leaves its phase are passed over, so its faces needn't be those that it has at other thicknesses.", "r²SCAN+rVV10": 2.67, "one-shot HSE06": 3.68, "HSE06": 3.44}, {"member": "10 layers", "note": "A film that we count as having left this phase is 0.37 J/m² lower in r²SCAN+rVV10. Its faces have over 11 μC/cm² of uncancelled charge. Any faces with which it leaves its phase are passed over, so its faces needn't be those that it has at other thicknesses.", "r²SCAN+rVV10": 1.65, "one-shot HSE06": 2.68}, {"member": "12 layers", "note": "A film that we count as having left this phase is 0.36 J/m² lower in r²SCAN+rVV10. Its faces have over 11 μC/cm² of uncancelled charge. Any faces with which it leaves its phase are passed over, so its faces needn't be those that it has at other thicknesses.", "r²SCAN+rVV10": 1.06, "one-shot HSE06": 2.08}, {"member": "16 layers", "note": "A film that we count as having left this phase is 0.33 J/m² lower in r²SCAN+rVV10. Its faces have over 11 μC/cm² of uncancelled charge. The gap of the film is only 0.06 eV in r²SCAN+rVV10, so electrons may have moved between its faces or into empty states. Its k-mesh is then too coarse, so its energies and the vacuum's step are unsure, and no band edge is given. A triplet of the film was tried, and didn't converge. Any faces with which it leaves its phase are passed over, so its faces needn't be those that it has at other thicknesses."}], "agreement": {"margin": 0.05, "all methods": {"on_each_member's_sign": {"agree": 8, "disagree": 0}, "on_each_pair's_order": {"agree": 28, "disagree": 0}}, "one-shot HSE06 against r²SCAN+rVV10": {"on_each_member's_sign": {"agree": 8, "disagree": 0}, "on_each_pair's_order": {"agree": 28, "disagree": 0}, "mean_difference": 1.01, "mean_absolute_difference_as_percent_of_the_mean_size": 35.8, "mean_absolute_difference_in_changes_between_members_as_percent_of_their_mean_size": 2.2}, "HSE06 against r²SCAN+rVV10": {"on_each_member's_sign": {"agree": 6, "disagree": 0}, "on_each_pair's_order": {"agree": 15, "disagree": 0}, "mean_difference": 0.803, "mean_absolute_difference_as_percent_of_the_mean_size": 24.2, "mean_absolute_difference_in_changes_between_members_as_percent_of_their_mean_size": 5.6}}}, {"quantity": "the vacuum's level beside the polarisation's negative face, over that beside its positive one, in eV", "methods_and_checks": ["Single points, in VASP unless another code is named, on r²SCAN+rVV10 structures that the learned potential PET-MAD searched, at 0 K with static nuclei. One-shot HSE06 is HSE06's energy and levels on r²SCAN+rVV10's orbitals, without self-consistency. It hasn't been checked against measurements. A search with twice the effort, from another seed, found a lower form, by over 0.02 J/m², in 0 of 40 bare films that keep their phase. The largest gain was 0.00 J/m², or 0% of their mean surface energy. The records give the forms so found, but a film with no such start may have missed as much."], "members": [{"member": "3 layers", "note": "It has left its phase, as it was cut.", "r²SCAN+rVV10": 1.47, "r²SCAN": 1.48, "PBEsol": 1.36, "LDA": 1.34}, {"member": "4 layers", "note": "A film that we count as having left this phase is 0.54 J/m² lower in r²SCAN+rVV10. Its faces have over 11 μC/cm² of uncancelled charge. Any faces with which it leaves its phase are passed over, so its faces needn't be those that it has at other thicknesses.", "r²SCAN+rVV10": 0.68, "r²SCAN": 0.68, "PBEsol": 0.62, "LDA": 0.61}, {"member": "5 layers", "note": "A film that we count as having left this phase is 0.07 J/m² lower in r²SCAN+rVV10. Its faces have over 11 μC/cm² of uncancelled charge.", "r²SCAN+rVV10": 1.55, "r²SCAN": 1.55, "PBEsol": 1.41, "LDA": 1.4}, {"member": "6 layers", "note": "A film that we count as having left this phase is 0.52 J/m² lower in r²SCAN+rVV10. Its faces have over 11 μC/cm² of uncancelled charge. Any faces with which it leaves its phase are passed over, so its faces needn't be those that it has at other thicknesses.", "r²SCAN+rVV10": 1.31, "r²SCAN": 1.31, "PBEsol": 1.19, "LDA": 1.17}, {"member": "7 layers", "note": "A film that we count as having left this phase is 0.13 J/m² lower in r²SCAN+rVV10. Its faces have over 11 μC/cm² of uncancelled charge. Any faces with which it leaves its phase are passed over, so its faces needn't be those that it has at other thicknesses.", "r²SCAN+rVV10": 2.06, "r²SCAN": 2.07, "PBEsol": 1.88, "LDA": 1.86}, {"member": "8 layers", "note": "A film that we count as having left this phase is 0.36 J/m² lower in r²SCAN+rVV10. Its faces have over 11 μC/cm² of uncancelled charge. Any faces with which it leaves its phase are passed over, so its faces needn't be those that it has at other thicknesses.", "r²SCAN+rVV10": 2.06, "r²SCAN": 2.06, "PBEsol": 1.88, "LDA": 1.86}, {"member": "10 layers", "note": "A film that we count as having left this phase is 0.37 J/m² lower in r²SCAN+rVV10. Its faces have over 11 μC/cm² of uncancelled charge. Any faces with which it leaves its phase are passed over, so its faces needn't be those that it has at other thicknesses.", "r²SCAN+rVV10": 2.92, "r²SCAN": 2.93, "PBEsol": 2.65, "LDA": 2.63}, {"member": "12 layers", "note": "A film that we count as having left this phase is 0.36 J/m² lower in r²SCAN+rVV10. Its faces have over 11 μC/cm² of uncancelled charge. Any faces with which it leaves its phase are passed over, so its faces needn't be those that it has at other thicknesses.", "r²SCAN+rVV10": 3.52, "r²SCAN": 3.52, "PBEsol": 3.19, "LDA": 3.16}, {"member": "16 layers", "note": "A film that we count as having left this phase is 0.33 J/m² lower in r²SCAN+rVV10. Its faces have over 11 μC/cm² of uncancelled charge. The gap of the film is only 0.06 eV in r²SCAN+rVV10, so electrons may have moved between its faces or into empty states. Its k-mesh is then too coarse, so its energies and the vacuum's step are unsure, and no band edge is given. A triplet of the film was tried, and didn't converge. Any faces with which it leaves its phase are passed over, so its faces needn't be those that it has at other thicknesses.", "r²SCAN+rVV10": 4.4, "r²SCAN": 4.47, "PBEsol": 4.04, "LDA": 3.99}], "agreement": {"margin": 0.05, "all methods": {"on_each_member's_sign": {"agree": 9, "disagree": 0}, "on_each_pair's_order": {"agree": 34, "disagree": 0, "too_close_to_tell": 2}}, "r²SCAN against r²SCAN+rVV10": {"on_each_member's_sign": {"agree": 9, "disagree": 0}, "on_each_pair's_order": {"agree": 35, "disagree": 0, "too_close_to_tell": 1}, "mean_difference": 0.0111, "mean_absolute_difference_as_percent_of_the_mean_size": 0.5, "mean_absolute_difference_in_changes_between_members_as_percent_of_their_mean_size": 1.4}, "PBEsol against r²SCAN+rVV10": {"on_each_member's_sign": {"agree": 9, "disagree": 0}, "on_each_pair's_order": {"agree": 34, "disagree": 0, "too_close_to_tell": 2}, "mean_difference": -0.194, "mean_absolute_difference_as_percent_of_the_mean_size": 8.8, "mean_absolute_difference_in_changes_between_members_as_percent_of_their_mean_size": 8.8}, "LDA against r²SCAN+rVV10": {"on_each_member's_sign": {"agree": 9, "disagree": 0}, "on_each_pair's_order": {"agree": 35, "disagree": 0, "too_close_to_tell": 1}, "mean_difference": -0.217, "mean_absolute_difference_as_percent_of_the_mean_size": 9.8, "mean_absolute_difference_in_changes_between_members_as_percent_of_their_mean_size": 9.6}}}, {"quantity": "the polar shift in the film's middle, as a percentage of the crystal's", "methods_and_checks": ["Single points, in VASP unless another code is named, on r²SCAN+rVV10 structures that the learned potential PET-MAD searched, at 0 K with static nuclei. One-shot HSE06 is HSE06's energy and levels on r²SCAN+rVV10's orbitals, without self-consistency. It hasn't been checked against measurements. A search with twice the effort, from another seed, found a lower form, by over 0.02 J/m², in 0 of 40 bare films that keep their phase. The largest gain was 0.00 J/m², or 0% of their mean surface energy. The records give the forms so found, but a film with no such start may have missed as much."], "members": [{"member": "3 layers", "note": "It has left its phase, as it was cut."}, {"member": "4 layers", "note": "A film that we count as having left this phase is 0.54 J/m² lower in r²SCAN+rVV10. Its faces have over 11 μC/cm² of uncancelled charge. Any faces with which it leaves its phase are passed over, so its faces needn't be those that it has at other thicknesses.", "r²SCAN+rVV10": 51.0}, {"member": "5 layers", "note": "A film that we count as having left this phase is 0.07 J/m² lower in r²SCAN+rVV10. Its faces have over 11 μC/cm² of uncancelled charge.", "r²SCAN+rVV10": 80.0}, {"member": "6 layers", "note": "A film that we count as having left this phase is 0.52 J/m² lower in r²SCAN+rVV10. Its faces have over 11 μC/cm² of uncancelled charge. Any faces with which it leaves its phase are passed over, so its faces needn't be those that it has at other thicknesses.", "r²SCAN+rVV10": 74.0}, {"member": "7 layers", "note": "A film that we count as having left this phase is 0.13 J/m² lower in r²SCAN+rVV10. Its faces have over 11 μC/cm² of uncancelled charge. Any faces with which it leaves its phase are passed over, so its faces needn't be those that it has at other thicknesses.", "r²SCAN+rVV10": 67.0}, {"member": "8 layers", "note": "A film that we count as having left this phase is 0.36 J/m² lower in r²SCAN+rVV10. Its faces have over 11 μC/cm² of uncancelled charge. Any faces with which it leaves its phase are passed over, so its faces needn't be those that it has at other thicknesses.", "r²SCAN+rVV10": 38.0}, {"member": "10 layers", "note": "A film that we count as having left this phase is 0.37 J/m² lower in r²SCAN+rVV10. Its faces have over 11 μC/cm² of uncancelled charge. Any faces with which it leaves its phase are passed over, so its faces needn't be those that it has at other thicknesses.", "r²SCAN+rVV10": 62.0}, {"member": "12 layers", "note": "A film that we count as having left this phase is 0.36 J/m² lower in r²SCAN+rVV10. Its faces have over 11 μC/cm² of uncancelled charge. Any faces with which it leaves its phase are passed over, so its faces needn't be those that it has at other thicknesses.", "r²SCAN+rVV10": 63.0}, {"member": "16 layers", "note": "A film that we count as having left this phase is 0.33 J/m² lower in r²SCAN+rVV10. Its faces have over 11 μC/cm² of uncancelled charge. The gap of the film is only 0.06 eV in r²SCAN+rVV10, so electrons may have moved between its faces or into empty states. Its k-mesh is then too coarse, so its energies and the vacuum's step are unsure, and no band edge is given. A triplet of the film was tried, and didn't converge. Any faces with which it leaves its phase are passed over, so its faces needn't be those that it has at other thicknesses.", "r²SCAN+rVV10": 67.0}]}]}